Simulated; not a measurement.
{"formula": "SrMg", "space_group": "Pm-3m", "property": "orbital make-up of the electronic states", "method": {"name": "r²SCAN, with Löwdin's projections of the states", "program": "our DFT code", "known_error": "In our tests on 61 crystals, our DFT code and VASP agreed within 0.05 eV on a centre and 1 point on a share nine times in ten, but another choice of orbitals often changes a share by 10 to 60% of itself, and typically moves a centre by 0.1 eV, or by 0.3 for an early metal's d and 0.7 for a metal's p."}, "notes": ["Our DFT code projects the states on free atoms' orbitals, made orthogonal by Löwdin's method, and our own script averages over energy, so counts and shares are approximate.", "Densities of states are of both spins, and are converged to about 5%, except beside narrow peaks and in dips. Those at the Fermi level are averaged over about 0.1 eV, so beside a steep edge they take in its tail.", "The empty d shell of Sr is projected on for the shares, and not for the counts.", "The d shell of Sr is wide enough to take in part of the neighbours' states, so its weight at the Fermi level can be too high."], "caution": "Some of these results are doubtful; see the notes after them.", "values": {"states_at_the_fermi_level_per_eV_per_atom": 0.89, "mean_states_per_eV_per_atom_in_ranges_from_the_fermi_level": {"−1.5 to 0 eV": 0.63, "−0.3 to 0 eV": 0.82, "0 to 0.3 eV": 0.83, "0 to 1.5 eV": 0.66}, "shares_at_the_fermi_level_percent": {"Sr 4d": 59, "the rest": 41}, "states_at_the_fermi_level_per_eV_per_atom_of_its_element": {"Sr 4d": 1.04}}, "structure": {"cell": {"a": 4.197}, "sites": [["Sr", "1a", 0, 0, 0], ["Mg", "1b", 0.5, 0.5, 0.5]], "relaxed_in": "r²SCAN", "starting_structure": "a calculated one from the Materials Project"}, "ground_state": {"method": "r²SCAN", "program": "our DFT code", "energy_above_hull_meV_per_atom": 37, "magnetic_order": "none"}, "notes_on_the_results": {"notes": ["This analysis names no shell of its elements.", "Within 1.5 eV of the Fermi level the density of states, per eV and atom and averaged over about 0.1 eV, is highest (1.15) at −0.40 eV. It stays above half of that from −0.72 to +1.23 eV. Within 1.5 eV of the Fermi level it is lowest (0.31) at the lower end of that range.", "The rest of the states lies in shells that aren't named, such as most elements' outer s, or in no orbital, as between the atoms. At the Fermi level it is so large that the named shells are a poor description. Most metals' empty p shells aren't projected on, so their neighbours' counts and shares take in part of that weight.", "The remaining notes are on the crystal's structure and ground state.", "The crystal's relaxation began in space group Pmma with 4 atoms in the primitive cell, and ended within 0.03 Å of the higher symmetry of space group Pm-3m."]}, "run_times": {"this_property": ["Our DFT code, r²SCAN single point with density of states (2 atoms, 9×9×9 k-mesh, 16×16×16 k-mesh for the density of states): 8 s on 4 vCPUs (Intel Xeon)."]}}